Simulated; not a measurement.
{"formula": "C11H11F3N2O4S", "space_group": "P-1", "property": "effective masses", "method": {"name": "r²SCAN+rVV10 without spin–orbit coupling or phonons, as the bare bands' conductivity masses, averaged over each edge's carriers at 300 K", "program": "The DFT code and BoltzTraP2 26.3.1"}, "notes": ["A carrier's mass is the harmonic mean over directions.", "The distance to the next band is the least at one k-point, among the states within 0.1 eV of the edge.", "A density-of-states mass gives the effective density of states at 300 K, and can lie under the conductivity mass where a band isn't parabolic.", "Values are capped at 50 mₑ. A heavier mass is only rough, and the interpolation's noise can make it far too light.", "Coordinates of k are in the reciprocal axes of the conventional cell.", "The remaining notes are on the crystal's structure and ground state.", "In a crystal of molecules, the gap in r²SCAN+rVV10 was typically 35 to 45% narrower than by G₀W₀ in our tests."], "caution": "The crystal's structure or ground state is in some doubt; see the notes after the results.", "structure": {"cell": {"a": 5.932, "b": 10.158, "c": 11.248, "alpha": 75.42, "beta": 86.46, "gamma": 91.06}, "sites": [["C", "2i", -0.0022, 0.1555, 0.311], ["C", "2i", 0.0697, 0.9824, 0.6531], ["C", "2i", 0.0653, 0.9213, 0.3105], ["C", "2i", 0.1425, 0.8471, 0.994], ["C", "2i", 0.1959, 0.1971, 0.2396], ["C", "2i", 0.2644, 0.9642, 0.2389], ["C", "2i", 0.3085, 0.9367, 0.9255], ["C", "2i", 0.3523, 0.1495, 0.5561], ["C", "2i", 0.3547, 0.4755, 0.6642], ["C", "2i", 0.3334, 0.1017, 0.2024], ["C", "2i", 0.4587, 0.8582, 0.8738], ["H", "2i", -0.0043, 0.8611, 0.0501], ["H", "2i", 0.0164, 0.8143, 0.3367], ["H", "2i", 0.11, 0.7713, 0.661], ["H", "2i", 0.1043, 0.6323, 0.026], ["H", "2i", 0.2416, 0.2168, 0.496], ["H", "2i", 0.2417, 0.3049, 0.2124], ["H", "2i", 0.3232, 0.0449, 0.9149], ["H", "2i", 0.3686, 0.1831, 0.6401], ["H", "2i", 0.3674, 0.8888, 0.2109], ["H", "2i", 0.443, 0.64, 0.896], ["H", "2i", 0.517, 0.1489, 0.5086], ["O", "2i", 0.119, 0.4752, 0.8689], ["O", "2i", 0.2676, 0.012, 0.5853], ["O", "2i", 0.3372, 0.2739, 0.8606], ["O", "2i", 0.5297, 0.4882, 0.8655], ["N", "2i", 0.1885, 0.7223, 0.9834], ["N", "2i", 0.3778, 0.7286, 0.9106], ["S", "2i", 0.3312, 0.4207, 0.8337], ["F", "2i", 0.1753, 0.4325, 0.6163], ["F", "2i", 0.3713, 0.6115, 0.626], ["F", "2i", 0.4595, 0.5747, 0.379]], "relaxed_in": "r²SCAN+rVV10", "starting_structure": "a measured one from the Crystallography Open Database"}, "values": {"electron_mass_mₑ": 24, "electron_masses_by_direction_mₑ": {"at 8° from c": 12, "at 5° from a": 33, "at 2° from the normal to the ac plane": "over 50"}, "electron_density_of_states_mass_mₑ": 12, "effective_density_of_conduction_states_at_300_K_per_cm3": 1e+21, "conduction_bottom_at": "near k = (0.19, 0.42, −0.06)", "distance_to_the_next_conduction_band_eV": 0.06, "hole_mass_mₑ": 3.1, "hole_masses_by_direction_mₑ": {"along a": 1.1, "at 2° from c": 25, "normal to the ac plane": "over 50"}, "hole_density_of_states_mass_mₑ": 6.0, "effective_density_of_valence_states_at_300_K_per_cm3": 3.7e+20, "valence_top_at": "zone-boundary point k = (0, 0.5, 0)", "distance_to_the_next_valence_band_eV": 0.01}, "ground_state": {"method": "r²SCAN+rVV10", "program": "dft", "energy_above_hull_meV_per_atom": 292, "magnetic_order": "none"}, "notes_on_the_results": {"notes": ["Electrons, whose edge lies at a point near k = (0.19, 0.42, −0.06): 11.9 mₑ at 8° from c, 32.8 at 5° from a and 120 at 2° from the normal to the ac plane, with a harmonic mean of 24.4. Their density-of-states mass, with all bands and valleys, is 11.9 mₑ. At the edge's own wavevector, the next band lies 0.18 eV higher. Among the states within 0.1 eV of the edge, that vertical distance falls to about 0.06 eV.", "Holes, whose edge lies at the zone-boundary point k = (0, 0.5, 0): 1.07 mₑ along a, 24.7 at 2° from c and 3900 normal to the ac plane, with a harmonic mean of 3.07. Their density-of-states mass, with all bands and valleys, is 5.96 mₑ. At the edge's own wavevector, the next band lies 0.07 eV lower. Among the states within 0.1 eV of the edge, that vertical distance falls to about 0.01 eV.", "The remaining notes are on the crystal's structure and ground state.", "Its volume ends 10% smaller and its cell's a ends 6% shorter than in the measured structure from which it began. The calculation leaves out thermal and zero-point expansion."], "on_the_method": {"known_error": "We have no test on crystals of molecules or on bands as narrow as its electrons' and holes', whose masses depend strongly on the functional, and whose real carriers often hop as small polarons."}}, "run_times": {"this_property": ["r²SCAN+rVV10 single point with band energies, 6 runs (64 atoms, 16 k-points): from 13 s (bands at 1 k-point) to 2.3 min (bands at 320 k-points) on 16 vCPUs, summing to 6.6 min.", "BoltzTraP2, band interpolation and Boltzmann transport (64 atoms, 4 bands, 496 irreducible k-points): 5 s on 4 vCPUs (Intel Xeon).", "Together these used 1.8 vCPU-hours."]}}